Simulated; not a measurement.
{"formula": "BaAl2O4", "space_group": "Ama2", "property": "second-order optical susceptibility", "method": {"name": "r²SCAN perturbation theory to third order, for the electrons at low frequency with the ions held", "program": "The DFT code, with our own scripts for the figures over directions", "known_error": "In our tests on 17 crystals with gaps over 1.5 eV in r²SCAN, a main entry was typically 15% from the one measured with infrared light and at worst 3 times it, in NaNO₂, and small entries were far rougher."}, "notes": ["The response has local fields but no excitons, and keeps r²SCAN's own gap, which is about 4.5 eV on its k-mesh, though a mesh can miss the band edges.", "d is half of χ⁽²⁾, in Voigt's notation with x, y and z along a, b and c. Symmetry, and Kleinman's at low frequency, gives the entries that aren't listed, and all change sign in the inverted crystal.", "A powder's d is Kurtz and Perry's root mean square over orientations, which ignores phase matching. The largest d is a size, without its sign.", "Miller's ratio is the powder's d over the cube of the mean linear susceptibility.", "The remaining notes are on the crystal's structure and ground state.", "The gap in r²SCAN is typically 20 to 30% too narrow, by our tests."], "values": {"powder_d_pm_per_V": 0.66, "largest_d_with_pump_and_harmonic_polarised_alike_pm_per_V": 1.05, "light_polarised_for_that_d": "along c", "d_pm_per_V": {"d33": -1.05, "d32": 0.85, "d31": 0.34}, "refractive_indices_for_light_polarised": {"along a": 1.698, "along b": 1.699, "along c": 1.684}, "miller_ratio_pm_per_V": 0.101}, "measured": ["Measured on BaAl2O4 (P63): refractive index 1.683 (at 589 nm)."], "structure": {"cell": {"a": 8.808, "b": 9.124, "c": 5.172}, "sites": [["Ba", "4b", 0.25, 0.003, 0], ["Al", "8c", 0.0546, 0.3303, 0.0111], ["O", "4a", 0, 0, 0.6385], ["O", "4b", 0.25, 0.3181, 0.066], ["O", "8c", 0.0252, 0.3191, 0.6759]], "relaxed_in": "r²SCAN", "starting_structure": "a calculated one from the Open Quantum Materials Database"}, "ground_state": {"method": "r²SCAN", "program": "dft", "energy_above_hull_meV_per_atom": 0, "magnetic_order": "none"}, "run_times": {"this_property": ["r²SCAN DFPT Raman tensors and χ⁽²⁾ with their ground state (14 atoms, 18 k-points, 75-point k-mesh for the density and further k-points of its own for the field's response): 23 s on 16 vCPUs (AMD EPYC)."]}}